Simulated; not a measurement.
{"formula": "PbIrF7", "space_group": "P-1", "property": "relaxed structure and formation energy", "method": {"name": "r²SCAN+rVV10", "program": "our DFT code", "known_error": "On crystals of molecules or chains in our tests, it missed measured formation enthalpies by 0.07 eV per atom and volumes by 3% on average; but in 131 F-rich crystals, r²SCAN+rVV10, mostly without a U, made every volume smaller than the measured one, by 6% on average. Its competing phases and elements may have used any of our builds. Put on one zero, their energies agreed within 0.13 meV per atom in nine of ten, but about one magnetic run in fifty ended in another state."}, "notes": ["A learned potential took the relaxation's first steps, and DFT finished it. No distortion of lower symmetry was looked for, except any that an order of spins or orbitals brings, so the crystal may be unstable against one.", "The values with spin–orbit coupling rest on a further run, with no atom moved and the spins started along c. All the others leave it out. In our tests on six compounds, our DFT code and VASP differed by 0.01 eV per atom on average in the coupling's effect on the formation energy.", "The hull is built from a list of measured and predicted phases of these elements, in the same method. Most of those were relaxed by a learned potential and then loosely by DFT, which in a few left the potential's cell as it was.", "In our tests the cohesive energies of 22 transition metals missed by 0.4 eV per atom on average, and a compound carries its elements' errors in proportion.", "Without spin–orbit coupling, which lowers free atoms of Tl, Pb, Bi and Po, the cohesive energy is too high.", "A label such as F1 counts that element's sites, in the structure's order.", "The formation energy is relative to fcc Pb, fcc Ir and F₂ molecules.", "Our list of phases has no other structure of this formula, so none was compared.", "Its gap is called direct or indirect in the zone of the magnetic cell, which is twice as large as the crystal's primitive cell and folds its bands.", "Without a U, the gap in r²SCAN+rVV10 of a compound with moments on an open d shell can be several times too narrow.", "The magnetic orders were compared without spin–orbit coupling, which is strong on Ir, and can change which is lowest.", "r²SCAN+rVV10 can choose the wrong magnetic order, or give one to a crystal that really has none."], "caution": "Some of these results are doubtful; see the notes after them.", "values": {"formation_energy_eV_per_atom": -2.032, "energy_above_hull_meV_per_atom": 0, "cohesive_energy_eV_per_atom": 3.91, "band_gap_eV": 0.47, "gap_is_direct": true, "least_direct_gap_eV": 0.47, "density_g_per_cm3": 7.4, "volume_Å3_per_atom": 13.28, "magnetic_order": "antiferromagnetic", "kind_of_order_is_decided_in_this_method": true, "net_moment_μB_per_formula_unit": 0.0, "formation_energy_with_spin_orbit_eV_per_atom": -2.015, "band_gap_with_spin_orbit_eV": 0.55, "dimensions_of_bonding": 1, "is_polar": false, "nearest_neighbours_Å": {"Ir–F": 1.85, "Pb–F": 2.3}, "neighbours": {"Pb": "7 F at 2.30 to 2.87 Å [3 more F at 3.02 to 3.05 Å]", "Ir": "6 F at 1.85 to 1.92 Å [IrF₆ octahedron, angles 87 to 93°]", "F1, F5 and F7": "1 Ir at 1.85 to 1.91 Å and 1 Pb at 2.60 to 2.87 Å (Ir–F–Pb 130 to 148°)", "F2": "1 Ir at 1.92 Å and 1 Pb at 2.51 Å (Ir–F–Pb 135°)", "F3 and F6": "1 Ir at 1.86 to 1.90 Å", "F4": "3 Pb (1 at 2.30, 1 at 2.44 and 1 at 2.50 Å)"}, "shortest_distances_of_other_pairs_Å": {"Pb–Pb": 3.9, "Pb–Ir": 3.94}, "lowest_mixture_of_other_formulas": [{"formula": "PbIrF6", "space_group": "P-1", "share_of_atoms": 0.593, "formation_energy_eV_per_atom": -2.074, "structure_is_from": "our own calculations"}, {"formula": "IrF6", "space_group": "Pnma", "share_of_atoms": 0.259, "formation_energy_eV_per_atom": -1.646, "structure_is_from": "the Materials Project"}, {"formula": "PbF3", "space_group": "C2/m", "share_of_atoms": 0.148, "formation_energy_eV_per_atom": -2.356, "structure_is_from": "our own calculations"}], "energy_above_that_mixture_meV_per_atom": -27}, "structure": {"cell": {"a": 4.634, "b": 7.371, "c": 7.509, "alpha": 107.15, "beta": 101.26, "gamma": 92.36}, "sites": [["Pb", "2i", 0.1704, 0.3444, 0.2959], ["Ir", "2i", 0.3496, 0.1875, 0.7835], ["F", "2i", 0.0408, 0.0543, 0.8434], ["F", "2i", 0.1137, 0.1857, 0.5428], ["F", "2i", 0.2194, 0.4185, 0.9022], ["F", "2i", 0.2821, 0.5675, 0.5939], ["F", "2i", 0.3386, 0.677, 0.2736], ["F", "2i", 0.423, 0.801, 0.9729], ["F", "2i", 0.4714, 0.9551, 0.6663]], "relaxed_in": "r²SCAN+rVV10", "before_relaxation": {"source": "a guess, made by putting other elements into another crystal's structure, and relaxing or resizing it with learned potentials", "space_group": "P-1", "cell": {"a": 4.689, "b": 7.347, "c": 7.55, "alpha": 106.05, "beta": 100.72, "gamma": 90.78}, "sites": [["Pb", "2i", 0.1826, 0.3488, 0.2989], ["Ir", "2i", 0.3459, 0.1896, 0.7867], ["F", "2i", 0.0474, 0.0567, 0.8457], ["F", "2i", 0.1187, 0.1831, 0.5474], ["F", "2i", 0.198, 0.4217, 0.9], ["F", "2i", 0.2786, 0.5669, 0.5887], ["F", "2i", 0.3516, 0.6775, 0.2716], ["F", "2i", 0.4322, 0.7952, 0.9722], ["F", "2i", 0.487, 0.9553, 0.6759]]}}, "notes_on_the_results": {"notes": ["Through its 7 F, Pb shares edges with 2 Pb, and corners with 2 Pb and 4 Ir. Through its 6 F, Ir shares corners with 4 Pb.", "The strongest bonds, judged by their lengths, form chains, and the shortest contact between those is F–F at 2.73 Å.", "Spin–orbit coupling changes the gap by at most a third, and on average narrows the direct gaps by under a third of the least one, so the bands are taken not to be inverted by it. Its band edges weren't searched for again with spin–orbit coupling, so its gap with that may be too wide."]}, "run_times": {"relaxation_and_ground_state": ["The learned potential PET-MAD, first guess at the structure, which DFT may not use (18 atoms): 12 s on 4 vCPUs (AMD EPYC).", "Our DFT code, r²SCAN+rVV10 single point, 25 runs: from 7 s (18 atoms, 54 k-points, light settings) to 72 s (18 atoms, 192 k-points, spin-polarised) on 16 vCPUs, summing to 7.5 min.", "Our DFT code, r²SCAN+rVV10 relaxation, 5 runs (spin-polarised): from 28 s (18 atoms, 192 k-points, 2 steps) to 2.0 min (36 atoms, 96 k-points, 3 steps) on 16 vCPUs (Intel Xeon), summing to 5.9 min.", "Our DFT code, r²SCAN+rVV10 single point with band energies, 3 runs (36 atoms, spin-polarised): from 36 s (30 k-points, bands at 15 k-points) to 3.5 min (96 k-points, bands at 186 k-points) on 16 vCPUs (Intel Xeon), summing to 5.5 min.", "Our DFT code, r²SCAN+rVV10+SOC single point with band energies (36 atoms, 30 k-points, bands at 15 k-points): 2.6 min on 16 vCPUs (Intel Xeon).", "Together these used 5.7 vCPU-hours."]}}